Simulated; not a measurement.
{"formula": "Sr2ZnO3", "space_group": "C2/c", "property": "effective masses", "method": {"name": "r²SCAN without spin–orbit coupling or phonons, as the bare bands' conductivity masses, averaged over each edge's carriers at 300 K", "program": "The DFT code and BoltzTraP2 26.3.1", "known_error": "In our tests against HSE06 with spin–orbit coupling, r²SCAN's mean masses were 8% off for the electrons of 12 semiconductors and 13% off for the holes of nine, which were mostly too light."}, "notes": ["A carrier's mass is the harmonic mean over directions.", "The distance to the next band is the least at one k-point, among the states within 0.1 eV of the edge.", "The remaining notes are on the crystal's structure and ground state.", "The gap in r²SCAN is typically 20 to 30% too narrow, by our tests."], "structure": {"cell": {"a": 5.595, "b": 10.889, "c": 11.906, "beta": 93.97}, "sites": [["Sr", "8f", 0.2325, 0.1045, 0.4255], ["Sr", "8f", 0.2311, 0.2086, 0.8481], ["Zn", "8f", 0.2214, 0.4953, 0.3384], ["O", "4e", 0, 0.6066, 0.25], ["O", "4e", 0, 0.9872, 0.25], ["O", "8f", 0.1753, 0.3208, 0.3694], ["O", "8f", 0.2223, 0.0998, 0.0281]], "relaxed_in": "r²SCAN", "starting_structure": "a calculated one from the Alexandria database"}, "values": {"electron_mass_mₑ": 0.39, "electron_masses_by_direction_mₑ": {"along b": 0.37, "at 17° from the normal to the bc plane": 0.37, "at 17° from c": 0.43}, "electron_density_of_states_mass_mₑ": 0.38, "effective_density_of_conduction_states_at_300_K_per_cm3": 5.9e+18, "conduction_bottom_at": "Γ", "distance_to_the_next_conduction_band_eV": 0.98, "hole_mass_mₑ": 3.0, "hole_masses_by_direction_mₑ": {"normal to the bc plane": 1.3, "along c": 6.9, "along b": 14}, "hole_density_of_states_mass_mₑ": 3.9, "effective_density_of_valence_states_at_300_K_per_cm3": 2e+20, "valence_top_at": "Γ", "distance_to_the_next_valence_band_eV": 0.0}, "ground_state": {"method": "r²SCAN", "program": "dft", "energy_above_hull_meV_per_atom": 10, "magnetic_order": "none"}, "run_times": {"this_property": ["r²SCAN single point with band energies, 6 runs (24 atoms, 30 k-points): from 8 s (bands at 47 k-points) to 50 s (bands at 239 k-points) on 16 vCPUs, summing to 3.3 min.", "BoltzTraP2, band interpolation and Boltzmann transport (24 atoms, 6 bands, 490 irreducible k-points): 16 s on 4 vCPUs (Intel Xeon).", "Together these used 54 vCPU-minutes."]}}